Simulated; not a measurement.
{"formula": "Y3RuZn8", "space_group": "R3m", "property": "relaxed structure and formation energy", "method": {"name": "r²SCAN", "program": "dft", "known_error": "On alloys and other crystals with few anions or none in our tests, it missed measured formation enthalpies by 0.05 eV per atom and volumes by 1.5% on average. Its competing phases and elements may have used any of our builds. Put on one zero, their energies agreed within 0.13 meV per atom in nine of ten, but about one magnetic run in fifty ended in another state."}, "notes": ["A learned potential took the relaxation's first steps, and DFT finished it. No distortion of lower symmetry was looked for, except any that an order of spins or orbitals brings, so the crystal may be unstable against one.", "The hull is built from a list of measured and predicted phases of these elements, in the same method. Most of those were relaxed by a learned potential and then loosely by DFT, which in a few left the potential's cell as it was.", "In our tests the cohesive energies of 22 transition metals missed by 0.4 eV per atom on average, and a compound carries its elements' errors in proportion.", "The states at the Fermi level are averaged over about 0.1 eV.", "A label such as Y1 counts that element's sites, in the structure's order.", "The formation energy is relative to hcp Y (ferromagnetic in r²SCAN, unlike the real metal; the moments lower that metal by about 40 meV per Y atom), hcp Ru and hcp Zn.", "Our list of phases has no other structure of this formula, so none was compared."], "structure": {"cell": {"a": 5.22, "c": 26.328}, "sites": [["Y", "3a", 0, 0, 0], ["Y", "3a", 0, 0, 0.1258], ["Y", "3a", 0, 0, 0.5169], ["Ru", "3a", 0, 0, 0.6245], ["Zn", "3a", 0, 0, 0.3165], ["Zn", "3a", 0, 0, 0.8184], ["Zn", "9b", 0.1676, 0.8324, 0.9044], ["Zn", "9b", 0.17, 0.83, 0.3965]], "relaxed_in": "r²SCAN", "before_relaxation": {"source": "a calculated one from the Alexandria database", "space_group": "R3m", "cell": {"a": 5.272, "c": 26.649}, "sites": [["Y", "3a", 0, 0, 0], ["Y", "3a", 0, 0, 0.1263], ["Y", "3a", 0, 0, 0.5179], ["Ru", "3a", 0, 0, 0.6241], ["Zn", "3a", 0, 0, 0.3167], ["Zn", "3a", 0, 0, 0.8189], ["Zn", "9b", 0.1675, 0.8325, 0.9045], ["Zn", "9b", 0.1696, 0.8304, 0.3973]]}}, "values": {"formation_energy_eV_per_atom": -0.321, "energy_above_hull_meV_per_atom": 82, "cohesive_energy_eV_per_atom": 2.86, "band_gap_eV": 0.0, "states_at_fermi_level_per_eV_per_atom": 0.4, "unenhanced_sommerfeld_coefficient_mJ_per_K2_per_mol_of_atoms": 0.94, "density_g_per_cm3": 7.14, "volume_Å3_per_atom": 17.26, "magnetic_order": "none", "dimensions_of_bonding": 3, "is_polar": true, "nearest_neighbours_Å": {"Zn–Zn": 2.56, "Y–Ru": 2.83, "Y–Zn": 2.94}, "neighbours": {"Y1": "12 Zn (3 at 2.94, 3 at 3.05 and 6 at 3.10 Å), 3 Ru at 3.21 Å and 1 Y at 3.31 Å", "Y2": "12 Zn (9 at 3.09 and 3 at 3.31 Å) and 4 Y (1 at 3.31 and 3 at 3.38 Å)", "Y3": "1 Ru at 2.83 Å, 12 Zn (6 at 2.98, 3 at 3.13 and 3 at 3.52 Å) and 3 Y at 3.38 Å", "Ru": "4 Y (1 at 2.83 and 3 at 3.21 Å) and 12 Zn (6 at 2.96, 3 at 3.09 and 3 at 3.14 Å)", "Zn1": "6 Zn (3 at 2.56 and 3 at 2.61 Å), 3 Y at 3.05 Å and 3 Ru at 3.09 Å [icosahedron]", "Zn2": "6 Zn (3 at 2.73 and 3 at 2.76 Å) and 6 Y (3 at 3.09 and 3 at 3.13 Å) [icosahedron]", "Zn3": "6 Zn at 2.56 to 2.73 Å, 4 Y (1 at 2.94, 2 at 2.98 and 1 at 3.31 Å) and 2 Ru at 2.96 Å [icosahedron]", "Zn4": "6 Zn at 2.56 to 2.76 Å, 5 Y (2 at 3.09, 2 at 3.10 and 1 at 3.52 Å) and 1 Ru at 3.14 Å [icosahedron]"}, "lowest_mixture_of_other_formulas": [{"formula": "Y2RuZn4", "space_group": "P4/nmm", "share_of_atoms": 0.583, "formation_energy_eV_per_atom": -0.427, "structure_is_by_analogy": true}, {"formula": "Y3Zn11", "space_group": "Immm", "share_of_atoms": 0.292, "formation_energy_eV_per_atom": -0.381, "structure_is_from": "the Materials Project"}, {"formula": "YZn5", "space_group": "P6/mmm", "share_of_atoms": 0.125, "formation_energy_eV_per_atom": -0.345, "structure_is_from": "the Materials Project"}], "energy_above_that_mixture_meV_per_atom": 82}, "notes_on_the_results": {"notes": ["No lower state came from starting with parallel or opposed spins."]}, "run_times": {"relaxation_and_ground_state": ["The learned potential PET-MAD, first guess at the structure, which DFT may not use (12 atoms): 11 s on 4 vCPUs (Intel Xeon).", "r²SCAN single point, 7 runs (12 atoms): from 11 s (200 k-points, light settings) to 33 s (500 k-points) on 4 vCPUs (Intel Xeon), summing to 2.6 min.", "r²SCAN single point, 3 runs (24 atoms, spin-polarised, light settings): from 10 s (98 k-points) to 54 s (100 k-points) on 16 vCPUs, summing to 99 s.", "r²SCAN relaxation (12 atoms, 196 k-points, 6 steps): 7 s on 16 vCPUs (AMD EPYC).", "r²SCAN single point with band energies (12 atoms, 256 k-points, bands at 150 k-points): 21 s on 16 vCPUs (Intel Xeon).", "Together these used 45 vCPU-minutes."]}}